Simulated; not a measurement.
{"formula": "Fr3CrF7", "space_group": "Pbam", "property": "Bader charges", "method": {"name": "r²SCAN+U (U = 1 eV on Cr), with Bader's analysis of the density", "program": "our DFT code", "known_error": "In our tests on over 100 crystals, our DFT code's and VASP's mean charges of an element differed by 0.01 e in the median, and by about 0.3 e at most, in perchlorates, where our DFT code's match a calculation with all the electrons."}, "notes": ["Sites are numbered by element in the order of the structure's list, and are given only where an element's atoms differ by 0.05 e or more.", "A Bader charge is not an oxidation state: in a salt it's usually smaller, and in an alloy it also counts how the atoms share the space.", "Our own script averages the atoms' charges, and gives any maximum of the density on a bond between two like atoms of a non-metal or metalloid to those atoms.", "The values leave out spin–orbit coupling.", "The remaining notes are on the crystal's structure and ground state.", "Nearly all the compounds of Fr from which the hull is built are copies of like elements' compounds, so a missing competing phase is likelier than usual.", "In our tests on five chlorides and bromides, the gap in r²SCAN with a U was up to 1.5 eV too narrow. We have tested no fluoride, whose gap may be several eV too narrow.", "r²SCAN+U can choose the wrong magnetic order, or give one to a crystal that really has none.", "With a U, an order of the d orbitals can distort a crystal far more than it really does."], "caution": "The crystal's structure or ground state is in some doubt; see the notes after the results.", "structure": {"cell": {"a": 8.471, "b": 8.531, "c": 6.412}, "sites": [["Fr", "2a", 0, 0, 0], ["Fr", "4h", 0.1909, 0.3086, 0.5], ["Cr", "2c", 0, 0.5, 0], ["F", "2b", 0, 0, 0.5], ["F", "4g", 0.1503, 0.3462, 0], ["F", "8i", 0.1091, 0.6055, 0.2029]], "relaxed_in": "r²SCAN+U (U = 1 eV on Cr)", "starting_structure": "a guess, made by putting other elements into another crystal's structure, with its cell estimated from like compounds, by learned potentials and a fit to DFT's volumes"}, "values": {"mean_charges_e": {"Fr": 0.94, "Cr": 2.32, "F": -0.74}, "charges_of_unlike_sites_e": {"F1": -0.9, "F2": -0.71, "F3": -0.71}, "mean_basin_volumes_Å3": {"Fr": 38.7, "Cr": 6.3, "F": 15.6}}, "ground_state": {"method": "r²SCAN+U", "program": "our DFT code", "energy_above_hull_meV_per_atom": 0, "magnetic_order": "ferromagnetic", "kind_of_order_is_decided_in_this_method": false}, "notes_on_the_results": {"notes": ["The remaining notes are on the crystal's structure and ground state.", "The crystal's structure is within 0.1 Å of space group P4/mbm.", "The crystal's relaxation began in space group P4/mbm with 22 atoms in the primitive cell, and didn't keep that symmetry.", "The magnetic order is undecided, since the lowest states are too close to rank with confidence."]}, "run_times": {"this_property": ["Our DFT code, r²SCAN+U single point with Bader charges (22 atoms, 96 k-points, spin-polarised): 1.7 min on 16 vCPUs (Intel Xeon)."]}}